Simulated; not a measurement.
{"formula": "LaCu2Al", "space_group": "P6_3/mmc", "property": "Bader charges", "method": {"name": "r²SCAN, with Bader's analysis of the density", "program": "our DFT code", "known_error": "In our tests on over 100 crystals, our DFT code's and VASP's mean charges of an element differed by 0.01 e in the median, and by about 0.3 e at most, in perchlorates, where our DFT code's match a calculation with all the electrons."}, "notes": ["A Bader charge is not an oxidation state: in a salt it's usually smaller, and in an alloy it also counts how the atoms share the space.", "Our own script averages the atoms' charges, and gives any maximum of the density on a bond between two like atoms of a non-metal or metalloid to those atoms.", "Electrons between the atoms, as in an electride, count as an atom's unless the density has a maximum there."], "structure": {"cell": {"a": 4.256, "c": 10.134}, "sites": [["La", "2c", "1/3", "2/3", 0.25], ["Cu", "4f", "1/3", "2/3", 0.544], ["Al", "2a", 0, 0, 0]], "relaxed_in": "r²SCAN", "starting_structure": "a calculated one from the Alexandria database"}, "values": {"mean_charges_e": {"La": 1.4, "Cu": -1.2, "Al": 1.01}, "mean_basin_volumes_Å3": {"La": 24.6, "Cu": 20.5, "Al": 13.8}}, "ground_state": {"method": "r²SCAN", "program": "our DFT code", "energy_above_hull_meV_per_atom": 8, "magnetic_order": "none"}, "run_times": {"this_property": ["Our DFT code, r²SCAN single point with Bader charges (8 atoms, 720 k-points): 24 s on 4 vCPUs (Intel Xeon)."]}}